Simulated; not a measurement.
{"formula": "Sc2MnPd", "space_group": "P4/mmm", "property": "relaxed structure and formation energy", "method": {"name": "r²SCAN", "program": "dft", "known_error": "On magnetic metals in our tests, it missed measured formation enthalpies by 0.08 eV per atom and volumes by 2% on average. Its competing phases and elements may have used any of our builds. Put on one zero, their energies agreed within 0.13 meV per atom in nine of ten, but about one magnetic run in fifty ended in another state."}, "notes": ["A learned potential took the relaxation's first steps, and DFT finished it. No distortion of lower symmetry was looked for, except any that an order of spins or orbitals brings, so the crystal may be unstable against one.", "The hull is built from a list of measured and predicted phases of these elements, in the same method. Most of those were relaxed by a learned potential and then loosely by DFT, which in a few left the potential's cell as it was.", "In our tests the cohesive energies of 22 transition metals missed by 0.4 eV per atom on average, and a compound carries its elements' errors in proportion.", "The states at the Fermi level are averaged over about 0.1 eV.", "The formation energy is relative to hcp Sc (ferromagnetic in r²SCAN, unlike the real metal; the moments lower that metal by about 40 meV per Sc atom), antiferromagnetic δ-Mn (lower in r²SCAN than its usual form) and fcc Pd (ferromagnetic in r²SCAN, unlike the real metal; the moments lower that metal by about 10 meV per Pd atom).", "r²SCAN can give a metal moments that are too large, or that the real one lacks, and can choose the wrong order."], "structure": {"cell": {"a": 3.371, "c": 6.494}, "sites": [["Sc", "2g", 0, 0, 0.2539], ["Mn", "1c", 0.5, 0.5, 0], ["Pd", "1d", 0.5, 0.5, 0.5]], "relaxed_in": "r²SCAN", "before_relaxation": {"source": "a calculated one from the Alexandria database", "space_group": "P4/mmm", "cell": {"a": 3.27, "c": 6.604}, "sites": [["Sc", "2g", 0, 0, 0.2454], ["Mn", "1c", 0.5, 0.5, 0], ["Pd", "1d", 0.5, 0.5, 0.5]]}}, "values": {"formation_energy_eV_per_atom": -0.477, "energy_above_hull_meV_per_atom": 50, "cohesive_energy_eV_per_atom": 4.32, "band_gap_eV": 0.0, "states_at_fermi_level_per_eV_per_atom": 0.81, "unenhanced_sommerfeld_coefficient_mJ_per_K2_per_mol_of_atoms": 1.9, "density_g_per_cm3": 5.66, "volume_Å3_per_atom": 18.45, "magnetic_order": "ferromagnetic", "kind_of_order_is_decided_in_this_method": true, "net_moment_μB_per_formula_unit": 3.32, "dimensions_of_bonding": 3, "is_polar": false, "nearest_neighbours_Å": {"Sc–Pd": 2.87, "Sc–Mn": 2.9}, "neighbours": {"Sc": "4 Pd at 2.87 Å, 4 Mn at 2.90 Å and 6 Sc (1 at 3.20, 1 at 3.30 and 4 at 3.37 Å)", "Mn": "8 Sc at 2.90 Å, 2 Pd at 3.25 Å and 4 Mn at 3.37 Å", "Pd": "8 Sc at 2.87 Å, 2 Mn at 3.25 Å and 4 Pd at 3.37 Å"}, "lowest_mixture_of_other_formulas": [{"formula": "ScMn2", "space_group": "Fd-3m", "share_of_atoms": 0.375, "formation_energy_eV_per_atom": -0.138, "structure_is_by_analogy": true}, {"formula": "Sc2Pd", "space_group": "Fd-3m", "share_of_atoms": 0.375, "formation_energy_eV_per_atom": -0.662, "structure_is_from": "the Materials Project"}, {"formula": "ScPd", "space_group": "Pm-3m", "share_of_atoms": 0.25, "formation_energy_eV_per_atom": -0.908, "structure_is_from": "the Materials Project"}], "energy_above_that_mixture_meV_per_atom": 50}, "notes_on_the_results": {"notes": ["Another structure of this formula, one built by analogy in space group Fm-3m, lies 75 meV per atom above the crystal."]}, "run_times": {"relaxation_and_ground_state": ["The learned potential PET-OMat, first guess at the structure, which DFT may not use (4 atoms): 9 s on 4 vCPUs (Intel Xeon).", "r²SCAN single point, 9 runs (spin-polarised): from 10 s (8 atoms, 72 k-points) to 45 s (8 atoms, 288 k-points, light settings) on 4 vCPUs (Intel Xeon), summing to 3.0 min.", "r²SCAN single point, 2 runs (spin-polarised): 10 s (16 atoms, 160 k-points, light settings) and 22 s (8 atoms, 576 k-points) on 16 vCPUs.", "r²SCAN relaxation (4 atoms, 512 k-points, spin-polarised, 7 steps): 26 s on 4 vCPUs (Intel Xeon).", "r²SCAN relaxation, 3 runs (spin-polarised): from 12 s (8 atoms, 270 k-points, 7 steps) to 22 s (4 atoms, 2,744 k-points, 5 steps) on 16 vCPUs, summing to 46 s.", "r²SCAN single point with band energies (4 atoms, 2,744 k-points, bands at 269 k-points, spin-polarised): 7 s on 16 vCPUs (AMD EPYC).", "Together these used 37 vCPU-minutes."]}}